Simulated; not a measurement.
{"formula": "Y3SiS2", "space_group": "Immm", "property": "plasma frequency and Fermi velocity", "method": {"name": "r²SCAN", "program": "The DFT code and BoltzTraP2 26.3.1", "known_error": "In our tests on 28 metals, its plasma frequencies missed the measured ones by 13% in the median and were mostly too high, most of all in the magnets Fe and FeSn, at 1.7 and 2.6 times the measured."}, "notes": ["BoltzTraP2 interpolated the bands from 249 irreducible k-points. The sums over the Fermi surface are at 300 K, without spin–orbit coupling. The plasma frequency is Drude's, unscreened. All electrons are taken to have one mean free path λ, which isn't calculated. Correlations that make electrons heavier are left out."], "structure": {"cell": {"a": 4.006, "b": 5.639, "c": 12.016}, "sites": [["Y", "2a", 0, 0, 0], ["Y", "4i", 0, 0, 0.336], ["Si", "2d", 0.5, 0, 0.5], ["S", "4j", 0.5, 0, 0.1675]], "relaxed_in": "r²SCAN", "starting_structure": "a calculated one from the Materials Project"}, "values": {"plasma_frequency_eV": 4.06, "rms_fermi_velocity_1e5_m_per_s": 7.39, "resistivity_times_mean_free_path_1e-16_ohm_m2": 22.7, "lowest_plasma_frequency_eV": 3.7, "highest_plasma_frequency_eV": 4.46, "resistivity_times_mean_free_path_along_best_axis_1e-16_ohm_m2": 20.1, "resistivity_times_mean_free_path_along_worst_axis_1e-16_ohm_m2": 26.1}, "ground_state": {"method": "r²SCAN", "program": "dft", "energy_above_hull_meV_per_atom": 0, "magnetic_order": "none"}, "notes_on_the_results": {"notes": ["The plasma frequency is 4.46 eV along b, 3.99 along c and 3.70 along a, with a root mean square of 4.06. On their own k-mesh, these sums have 0.26 states per eV and atom at the Fermi level.", "The resistivity times λ is 20.1 × 10⁻¹⁶ Ω m² along b, 22.7 along c and 26.1 along a, with a harmonic mean of 22.7."]}, "run_times": {"this_property": ["r²SCAN single point with band energies (6 atoms, 320 k-points, bands at 98 k-points): 13 s on 4 vCPUs (AMD EPYC).", "r²SCAN single point with band energies, 2 runs (6 atoms, 320 k-points): 8 s (bands at 249 k-points) and 10 s (bands at 320 k-points) on 16 vCPUs (AMD EPYC).", "BoltzTraP2, band interpolation and Boltzmann transport, 2 runs (6 atoms, 4 bands): 10 s (249 irreducible k-points) and 11 s (98 irreducible k-points) on 4 vCPUs (AMD EPYC).", "Together these used 7.1 vCPU-minutes."]}}